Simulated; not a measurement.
{"formula": "InSbCl6", "space_group": "P3", "property": "Bader charges", "method": {"name": "r²SCAN+rVV10, with Bader's analysis of the density", "program": "our DFT code", "known_error": "In our tests on over 100 crystals, our DFT code's and VASP's mean charges of an element differed by 0.01 e in the median, and by about 0.3 e at most, in perchlorates, where our DFT code's match a calculation with all the electrons."}, "notes": ["A Bader charge is not an oxidation state: in a salt it's usually smaller, and in an alloy it also counts how the atoms share the space.", "Our own script averages the atoms' charges, and gives any maximum of the density on a bond between two like atoms of a non-metal or metalloid to those atoms.", "The values leave out spin–orbit coupling.", "The remaining notes are on the crystal's structure and ground state.", "The crystal's structure is within 0.1 Å of space group P312.", "The gap of a halide in r²SCAN+rVV10 is typically 25 to 35% too narrow, by our tests."], "caution": "The crystal's structure or ground state is in some doubt; see the notes after the results.", "values": {"mean_charges_e": {"In": 1.74, "Sb": 1.69, "Cl": -0.57}, "mean_basin_volumes_Å3": {"In": 13.5, "Sb": 18.6, "Cl": 31.6}}, "structure": {"cell": {"a": 6.58, "c": 5.986}, "sites": [["In", "1a", 0, 0, 0], ["Sb", "1b", "1/3", "2/3", 0.0006], ["Cl", "3d", 0.0026, 0.6868, 0.2434], ["Cl", "3d", 0.0088, 0.3187, 0.7545]], "relaxed_in": "r²SCAN+rVV10", "starting_structure": "a calculated one from the Open Quantum Materials Database"}, "ground_state": {"method": "r²SCAN+rVV10", "program": "our DFT code", "energy_above_hull_meV_per_atom": 51, "magnetic_order": "none"}, "notes_on_the_results": {"notes": ["The remaining notes are on the crystal's structure and ground state.", "The crystal's relaxation began in space group P1 with 8 atoms in the primitive cell, and ended within 0.03 Å of the higher symmetry of space group P3.", "Started from a learned potential's guess instead, DFT relaxes the crystal into another form, with space group P1 and 27.91 Å³ per atom, which is 4 meV per atom lower."]}, "run_times": {"this_property": ["Our DFT code, r²SCAN+rVV10 single point with Bader charges (8 atoms, 216 k-points): 19 s on 16 vCPUs (Intel Xeon)."]}}